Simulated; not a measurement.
{"formula": "KLiBeS2", "space_group": "I-4m2", "property": "spin–orbit splittings at the band edges", "method": {"name": "r²SCAN with spin–orbit coupling", "program": "dft", "known_error": "In our tests on 11 semiconductors with no atom heavier than tellurium, r²SCAN's split-off energies were typically 5% under the measured ones (in Carrier and Wei, arXiv:cond-mat/0403409), while its gaps are usually too narrow, and its spin splittings have had only one test against measurement (Sakano et al., arXiv:1205.3005)."}, "notes": ["The bands, and so the gap, were made self-consistent with spin–orbit coupling, with no atom moved.", "Coordinates of k are in the reciprocal axes of the conventional cell.", "The remaining notes are on the crystal's structure and ground state.", "The gap in r²SCAN is typically 20 to 30% too narrow, by our tests."], "structure": {"cell": {"a": 3.745, "c": 12.981}, "sites": [["K", "2a", 0, 0, 0], ["Li", "2c", 0, 0.5, 0.25], ["Be", "2d", 0, 0.5, 0.75], ["S", "4e", 0, 0, 0.345]], "relaxed_in": "r²SCAN", "starting_structure": "a calculated one, made by putting other elements into a structure from the Materials Project or the Crystallography Open Database and relaxing it with the learned potential PET-OMat"}, "values": {"r²SCAN_gap_without_the_coupling_eV": 3.69, "r²SCAN_gap_with_the_coupling_eV": 3.68, "valence_top_at": "Γ", "conduction_bottom_at": "zone-boundary point k = (0, 0, 1)", "valence_spin_splitting_meV": 0, "valence_spin_splitting_coefficient_α_eV_Å": "under 0.05", "conduction_spin_splitting_meV": 0, "conduction_spin_splitting_coefficient_α_eV_Å": "under 0.05"}, "ground_state": {"method": "r²SCAN", "program": "dft", "energy_above_hull_meV_per_atom": 45, "magnetic_order": "none"}, "notes_on_the_results": {"notes": ["Without the coupling, neither edge is a threefold level that lies clear of the other bands, so no split-off energy is given.", "Spins at the valence edge: the band's two branches lie within 1 meV of each other. Near Γ they have no splitting that is linear in k, or one with a coefficient under 0.05 eV Å.", "Spins at the conduction edge: the band's two branches lie within 1 meV of each other. Near the zone-boundary point k = (0, 0, 1) they have no splitting that is linear in k, or one with a coefficient under 0.05 eV Å."]}, "run_times": {"this_property": ["r²SCAN+SOC single point with band energies (5 atoms, 100 k-points, with a search for the band edges over many further k-points): 8 s on 16 vCPUs (Intel Xeon)."]}}